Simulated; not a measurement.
{"series": "Ions by the loss of F from TeOₙF, in the gas", "what_changes": "the number of O ligands, n", "about": "These values are gathered from the members' own records, and the series may have further members that aren't given here. A pair of members is compared in the methods that have both. The methods disagree on it if two put it in opposite orders, each by more than any stated margin, and it's otherwise too close to tell if one is within that margin. Signs are counted likewise. A percentage is null where the mean size is within the margin. Agreement between methods doesn't show that they're right.", "quantities": [{"quantity": "the threshold at 0 K of dissociative attachment, with the electron on what is lost, in eV", "methods_and_checks": ["A threshold is the least energy that an electron has to bring for the parts at rest, with no barrier or resonance calculated, and a negative one means that the step gives out energy. Single points in PySCF, in a triple-zeta basis with diffuse functions (quadruple zeta for CCSD(T)), on ωB97X-D3(BJ) structures, with a shared spin–orbit shift and, unless the value is vertical, zero-point energy. A member may never have been made. Each ion has the lowest form that any start reached. Other isomers weren't searched for, and may lie lower. Thresholds of attachment aren't checked against measurements."], "members": [{"member": "e⁻ + TeF → Te + F⁻", "ωB97M-V": 0.17, "PBE0-D3(BJ)": 0.21, "r²SCAN-D4": 0.24, "B2GP-PLYP-D3(BJ)": 0.08, "CCSD(T)": 0.13}, {"member": "e⁻ + TeOF → TeO + F⁻", "ωB97M-V": 0.36, "PBE0-D3(BJ)": 0.38, "r²SCAN-D4": 0.42, "B2GP-PLYP-D3(BJ)": 0.21, "CCSD(T)": 0.39}, {"member": "e⁻ + TeO2F → TeO2 + F⁻", "ωB97M-V": -0.75, "PBE0-D3(BJ)": -0.66, "r²SCAN-D4": -0.67, "B2GP-PLYP-D3(BJ)": -1.17, "CCSD(T)": -1.01}], "agreement": {"margin": 0.05, "all methods": {"on_each_member's_sign": {"agree": 3, "disagree": 0}, "on_each_pair's_order": {"agree": 3, "disagree": 0}}, "PBE0-D3(BJ) against ωB97M-V": {"on_each_member's_sign": {"agree": 3, "disagree": 0}, "on_each_pair's_order": {"agree": 3, "disagree": 0}, "mean_difference": 0.05, "mean_absolute_difference_as_percent_of_the_mean_size": 11.7, "mean_absolute_difference_in_changes_between_members_as_percent_of_their_mean_size": 6.3}, "r²SCAN-D4 against ωB97M-V": {"on_each_member's_sign": {"agree": 3, "disagree": 0}, "on_each_pair's_order": {"agree": 3, "disagree": 0}, "mean_difference": 0.07, "mean_absolute_difference_as_percent_of_the_mean_size": 16.4, "mean_absolute_difference_in_changes_between_members_as_percent_of_their_mean_size": 1.8}, "B2GP-PLYP-D3(BJ) against ωB97M-V": {"on_each_member's_sign": {"agree": 3, "disagree": 0}, "on_each_pair's_order": {"agree": 3, "disagree": 0}, "mean_difference": -0.22, "mean_absolute_difference_as_percent_of_the_mean_size": 51.6, "mean_absolute_difference_in_changes_between_members_as_percent_of_their_mean_size": 29.7}, "CCSD(T) against ωB97M-V": {"on_each_member's_sign": {"agree": 3, "disagree": 0}, "on_each_pair's_order": {"agree": 3, "disagree": 0}, "mean_difference": -0.09, "mean_absolute_difference_as_percent_of_the_mean_size": 25.8, "mean_absolute_difference_in_changes_between_members_as_percent_of_their_mean_size": 26.1}}}, {"quantity": "the threshold at 0 K of dissociative ionisation, in eV", "methods_and_checks": ["A threshold is the least energy that an electron has to bring for the parts at rest, with no barrier or resonance calculated, and a negative one means that the step gives out energy. Single points in PySCF, in a triple-zeta basis with diffuse functions (quadruple zeta for CCSD(T)), on ωB97X-D3(BJ) structures, with a shared spin–orbit shift and, unless the value is vertical, zero-point energy. A member may never have been made. Each ion has the lowest form that any start reached. Other isomers weren't searched for, and may lie lower. The check that follows covers only the members that are marked as within it. On 16 measured thresholds of dissociative ionisation (of halomethanes, three hydrides and three carbonyls), ωB97M-V is off by a mean of 0.25 eV (2.1%), which passes the limit of 3% that was set beforehand, as do its trends."], "members": [{"member": "e⁻ + TeF → Te⁺ + F + 2 e⁻", "ωB97M-V": 12.49, "PBE0-D3(BJ)": 12.42, "r²SCAN-D4": 12.55, "B2GP-PLYP-D3(BJ)": 12.32, "CCSD(T)": 12.33}, {"member": "e⁻ + TeOF → TeO⁺ + F + 2 e⁻", "ωB97M-V": 13.02, "PBE0-D3(BJ)": 13.04, "r²SCAN-D4": 13.16, "B2GP-PLYP-D3(BJ)": 12.71, "CCSD(T)": 12.88}, {"member": "e⁻ + TeO2F → TeO2⁺ + F + 2 e⁻", "note": "In the reference determinant of CCSD(T), TeO2⁺ is a mixture of spins (⟨S²⟩ is 0.92, against 0.75 for a pure doublet), which makes CCSD(T) less sure.", "ωB97M-V": 13.29, "PBE0-D3(BJ)": 13.21, "r²SCAN-D4": 13.27, "B2GP-PLYP-D3(BJ)": 13.08, "CCSD(T)": 13.25}], "agreement": {"margin": 0.05, "all methods": {"on_each_member's_sign": {"agree": 3, "disagree": 0}, "on_each_pair's_order": {"agree": 3, "disagree": 0}}, "PBE0-D3(BJ) against ωB97M-V": {"on_each_member's_sign": {"agree": 3, "disagree": 0}, "on_each_pair's_order": {"agree": 3, "disagree": 0}, "mean_difference": -0.0433, "mean_absolute_difference_as_percent_of_the_mean_size": 0.4, "mean_absolute_difference_in_changes_between_members_as_percent_of_their_mean_size": 12.5}, "r²SCAN-D4 against ωB97M-V": {"on_each_member's_sign": {"agree": 3, "disagree": 0}, "on_each_pair's_order": {"agree": 3, "disagree": 0}, "mean_difference": 0.06, "mean_absolute_difference_as_percent_of_the_mean_size": 0.6, "mean_absolute_difference_in_changes_between_members_as_percent_of_their_mean_size": 20.0}, "B2GP-PLYP-D3(BJ) against ωB97M-V": {"on_each_member's_sign": {"agree": 3, "disagree": 0}, "on_each_pair's_order": {"agree": 3, "disagree": 0}, "mean_difference": -0.23, "mean_absolute_difference_as_percent_of_the_mean_size": 1.8, "mean_absolute_difference_in_changes_between_members_as_percent_of_their_mean_size": 17.5}, "CCSD(T) against ωB97M-V": {"on_each_member's_sign": {"agree": 3, "disagree": 0}, "on_each_pair's_order": {"agree": 3, "disagree": 0}, "mean_difference": -0.113, "mean_absolute_difference_as_percent_of_the_mean_size": 0.9, "mean_absolute_difference_in_changes_between_members_as_percent_of_their_mean_size": 15.0}}}, {"quantity": "the threshold at 0 K of dissociative attachment, with the electron on what remains, in eV", "methods_and_checks": ["A threshold is the least energy that an electron has to bring for the parts at rest, with no barrier or resonance calculated, and a negative one means that the step gives out energy. Single points in PySCF, in a triple-zeta basis with diffuse functions (quadruple zeta for CCSD(T)), on ωB97X-D3(BJ) structures, with a shared spin–orbit shift and, unless the value is vertical, zero-point energy. A member may never have been made. Each ion has the lowest form that any start reached. Other isomers weren't searched for, and may lie lower. Thresholds of attachment aren't checked against measurements."], "members": [{"member": "e⁻ + TeF → Te⁻ + F", "ωB97M-V": 1.6, "PBE0-D3(BJ)": 1.52, "r²SCAN-D4": 1.59, "B2GP-PLYP-D3(BJ)": 1.6, "CCSD(T)": 1.61}, {"member": "e⁻ + TeOF → TeO⁻ + F", "ωB97M-V": 1.95, "PBE0-D3(BJ)": 1.91, "r²SCAN-D4": 2.09, "B2GP-PLYP-D3(BJ)": 2.04, "CCSD(T)": 2.04}, {"member": "e⁻ + TeO2F → TeO2⁻ + F", "ωB97M-V": 0.27, "PBE0-D3(BJ)": 0.24, "r²SCAN-D4": 0.36, "B2GP-PLYP-D3(BJ)": 0.07, "CCSD(T)": 0.21}], "agreement": {"margin": 0.05, "all methods": {"on_each_member's_sign": {"agree": 3, "disagree": 0}, "on_each_pair's_order": {"agree": 3, "disagree": 0}}, "PBE0-D3(BJ) against ωB97M-V": {"on_each_member's_sign": {"agree": 3, "disagree": 0}, "on_each_pair's_order": {"agree": 3, "disagree": 0}, "mean_difference": -0.05, "mean_absolute_difference_as_percent_of_the_mean_size": 3.9, "mean_absolute_difference_in_changes_between_members_as_percent_of_their_mean_size": 3.0}, "r²SCAN-D4 against ωB97M-V": {"on_each_member's_sign": {"agree": 3, "disagree": 0}, "on_each_pair's_order": {"agree": 3, "disagree": 0}, "mean_difference": 0.0733, "mean_absolute_difference_as_percent_of_the_mean_size": 6.3, "mean_absolute_difference_in_changes_between_members_as_percent_of_their_mean_size": 8.9}, "B2GP-PLYP-D3(BJ) against ωB97M-V": {"on_each_member's_sign": {"agree": 3, "disagree": 0}, "on_each_pair's_order": {"agree": 3, "disagree": 0}, "mean_difference": -0.0367, "mean_absolute_difference_as_percent_of_the_mean_size": 7.6, "mean_absolute_difference_in_changes_between_members_as_percent_of_their_mean_size": 17.3}, "CCSD(T) against ωB97M-V": {"on_each_member's_sign": {"agree": 3, "disagree": 0}, "on_each_pair's_order": {"agree": 3, "disagree": 0}, "mean_difference": 0.0133, "mean_absolute_difference_as_percent_of_the_mean_size": 4.2, "mean_absolute_difference_in_changes_between_members_as_percent_of_their_mean_size": 8.9}}}]}